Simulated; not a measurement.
{"formula": "Cs2RbIF6", "space_group": "P-1", "property": "refractive index and optical absorption", "method": {"name": "r²SCAN by independent particles, moved to HSE06's gap, without excitons, local fields, phonons or spin–orbit coupling", "program": "dft", "known_error": "In our tests on 54 crystals with direct gaps over 1.2 eV, it missed the refractive index measured below the gap by 3% on average, while Abbe numbers were about a quarter too high, and absorption near the edge was often only half the measured."}, "notes": ["Local fields, which are strong in a molecule or a molecular ion, would lower the index most along its bonds, and can halve the birefringence. If p, d or f levels of I form a band edge, spin–orbit coupling mixes them, which can brighten a weak or forbidden transition, though not one that parity forbids, and can shrink the spread between polarisations.", "The onsets rest on HSE06's gap, which is too narrow in such halides, and leave out excitons, which lower a real edge and so take back part of that error. In our tests on five, that gap lay from 1.5 eV under the measured edge of absorption to 0.3 above it.", "Coordinates of k are in the reciprocal axes of the conventional cell.", "The remaining notes are on the crystal's structure and ground state.", "The gap of a halide in r²SCAN is typically 25 to 35% too narrow, by our tests.", "With spin–orbit coupling a gap in r²SCAN is usually too narrow, so it needn't be nearer the real one than the gap without."], "caution": "Some of these results are doubtful; see the notes after them.", "values": {"refractive_index_at_long_wavelengths": 1.56, "electronic_permittivity": 2.43, "refractive_index_at_589_nm": 1.58, "refractive_index_at_589_nm_by_polarisation": {"at 22° from c": 1.48, "at 39° from a": 1.62, "at 47° from b": 1.62}, "birefringence_at_long_wavelengths": 0.134, "birefringence_at_589_nm": 0.144, "abbe_number": 47, "onset_of_direct_absorption_at_1_per_μm_eV": 5.07, "onset_above_band_gap_eV": 0.18, "onset_of_direct_absorption_at_10_per_μm_eV": 6.88, "direct_absorption_at_589_nm_per_μm": 0, "efficiency_of_an_ideal_solar_cell_0.5_μm_thick_by_direct_absorption_percent": 0.0}, "structure": {"cell": {"a": 5.584, "b": 5.847, "c": 7.606, "alpha": 105.58, "beta": 102.52, "gamma": 94.12}, "sites": [["Cs", "2i", 0.2506, 0.7423, 0.4929], ["Rb", "1a", 0, 0, 0], ["I", "1e", 0.5, 0.5, 0], ["F", "2i", 0.1569, 0.5348, 0.862], ["F", "2i", 0.206, 0.1922, 0.3784], ["F", "2i", 0.4411, 0.144, 0.8644]], "relaxed_in": "r²SCAN", "starting_structure": "a calculated one from the Alexandria database"}, "ground_state": {"method": "r²SCAN", "program": "dft", "energy_above_hull_meV_per_atom": 44, "magnetic_order": "none"}, "notes_on_the_results": {"notes": ["Every transition is moved up by 1.28 eV, which makes the least direct gap 5.00 eV, as in HSE06. The band gap in HSE06 is 4.89 eV, and without phonons nothing is absorbed between the two.", "The transition across r²SCAN's least direct gap, at a point near k = (0.46, 0.03, −0.03), is forbidden or nearly so: its Kane energy 2|p|²/m is under 0.01 eV. The first transition at that point whose mean Kane energy is 1 eV or more lies 1.84 eV higher.", "Some polarisation reaches 1 per μm at 5.03 eV, and at 5.30 eV all of them do, a spread of 0.27 eV. The first polarisation lies at 46° from c and the last at 34° from b, 78° apart.", "Up to 12 eV, the mean ε₂, smoothed by 0.1 eV, has peaks of 0.33 at 5.5 eV, 4.6 at 7.1 eV and 3.7 at 9.4 eV.", "Spin–orbit coupling, which is left out, narrows the least direct gap by 0.09 eV, and may move the onsets by as much."]}, "run_times": {"this_property": ["HSE06 single point with band energies (10 atoms, 30 k-points, bands at 8 k-points): 12 s on 16 vCPUs (Intel Xeon).", "r²SCAN single point with independent-particle optics (10 atoms, 96 k-points, 48-point k-mesh for the optics, 87 bands, k·p interpolation between the k-points): 73 s on 4 vCPUs (Intel Xeon).", "r²SCAN single point with independent-particle optics (10 atoms, 96 k-points, 1 k-point for the optics, 23 empty bands): 38 s on 4 vCPUs (Intel Xeon).", "Together these used 11 vCPU-minutes."]}}